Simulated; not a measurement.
{"what": "The passage of one Co atom through monolayer h-BN with a four-atom hole (one B and its three neighbours).", "series": ["Metals through monolayer h-BN with a four-atom hole (one B and its three neighbours) (the metal changes)", "Co through openings in monolayer h-BN (the opening changes)"], "method": "Plane-wave PAW DFT in our DFT code, with a smooth cutoff about 510 eV, Gaussian smearing of 0.01 eV, a dipole correction and a search for lower electronic states at each minimum and top. Structures, and every value that names no other method, are from r²SCAN+rVV10 on Γ alone, at its own lattice constant. The values of HSE06+rVV10, rev-vdW-DF2, RPBE are single points at those structures, and not their own minima or saddles. HSE06's rVV10 has our DFT code's own fitted damping. RPBE has no dispersion. The periodic cell is neutral, with one guest, and the sheet free-standing, with no substrate, metal film or field. Energies are static, with no zero-point or thermal terms, and with collinear spin and no spin–orbit coupling.", "search": "The learned potential PET-MAD-S 1.6 proposed the structures: it dropped the atom on up to ten spots of each face (or of one, where they're alike) and put it at 16 random places in the sheet, all within 3.1 Å of the defect's middle. The minima and tops given here were then relaxed in r²SCAN+rVV10, with every atom free and the cell fixed, the tops by a climbing elastic band. The atom was also dropped into the widest channel in r²SCAN+rVV10 itself. The path is the lowest over all those hops, which may be joined through copies by symmetry. Hops that looked far lower than the highest weren't climbed. No path was tried on which the atom stays behind in place of one of the sheet's, so a lower route may exist.", "lab_check": "The barriers are unchecked, as we found no measured one for a metal's passage through a known opening. Against related measurements, mostly on supported sheets or bulk crystals, r²SCAN+rVV10 missed two of our marks. Taking a top under the free atom's energy plus 0.3 eV as passable, it gave 4 of 5 reported outcomes (3 of them inferred with DFT's help), but not the only one that was blocked, Au at bilayer silica. For K on graphene it gave a binding 46% (0.46 eV) stronger, and a height just over 7% lower, than those on graphite, against marks of 25% and 7%. It met our marks on 6 bond lengths in graphene's holes (1.2% off on average; 4 are EXAFS fits of N-doped carbon powders) and on adatoms' sites and magnetism (5 of 6 right, but not Co's site).", "known_errors": "The search can miss a lower path or minimum. A second one, with other random starts and twice the effort, moved 5 of 58 random cases' barriers by over 0.1 eV: one down by 0.4 eV (53%), and four up by 8 to 14%. Another learned potential led DFT to a barrier over 0.1 eV lower in 2 of 27 (by 4 to 5%), and to such a deeper minimum in 1 of 28 (by 7% of its binding). Cells about twice as large moved 10 barriers by 0.05 eV on average (1.5% of their mean, but 45% of the smallest), and their binding energies by up to 7%, though the cases that depend most on the k-mesh weren't among them. In 4 cases VASP, on the same structures, differed by up to 0.02 eV in the barrier (at most 8%) and up to 0.13 eV in the binding energy (29% of that one).", "definitions": "A minimum counts if the guest has pulled none of the sheet's atoms from its place and lies within 3.9 Å of the defect's axis, or else only where no other was found. A landing is the lowest such one that an atom dropped from that side relaxed into, which can lie within the sheet, or at which the proposed paths stopped at over 0.5 Å from the middle on that side, if the way from there has the same top. A barrier is the path's top over that landing, so it leaves out the energy to get away again afterwards. The binding energy is the free atom's and the empty sheet's, less that of the deepest minimum that counts, which needn't lie on the path. A height is over the sheet's middle plane, as that lies about the atom. The solid metal is hcp Co.", "empty_sheet": {"cell": "B35N33", "unstrained_lattice_constant_A": 2.499, "faces_are_alike": true, "widest_straight_channel_radius_to_the_nuclei_A": 2.35, "buckling_A": 0.0, "cell_moment_muB": {"r²SCAN+rVV10": 0.0, "HSE06+rVV10": 0.0, "rev-vdW-DF2": 0.0, "RPBE": 0.0}, "highest_filled_and_lowest_empty_level_from_the_upper_vacuum_eV": {"r²SCAN+rVV10": [-6.24, -2.05], "HSE06+rVV10": [-6.78, -1.82]}, "about": "This is the lowest form that was found from starts near the plain cut. One whose atoms have hopped to other sites could be lower.", "largest_move_as_the_opening_relaxed_A": 0.27}, "free_atom_moment_muB": {"r²SCAN+rVV10": 3.0, "HSE06+rVV10": 3.0, "rev-vdW-DF2": 3.0, "RPBE": 3.0}, "outcome": "From above the atom relaxes as far as it does from below, so no barrier was found on the way in. What holds it back is the depth of its minimum. In r²SCAN+rVV10 the opening holds the atom 2.3 eV more tightly than the perfect sheet does, so getting away costs more than passing.", "energies": {"barrier_from_above_eV": {"r²SCAN+rVV10": 0.0}, "binding_energy_eV": {"r²SCAN+rVV10": 3.07, "HSE06+rVV10": 2.24, "rev-vdW-DF2": 3.2, "RPBE": 2.45}, "deepest_minimum_over_the_solid_metal_eV": {"r²SCAN+rVV10": 1.83}, "deepest_minimum_over_an_adatom_on_the_perfect_sheet_eV": {"r²SCAN+rVV10": -2.31, "HSE06+rVV10": -1.98, "rev-vdW-DF2": -2.65, "RPBE": -2.44}}, "agreement": {"binding_energy": "The 4 functionals span 0.96 eV (31% of r²SCAN+rVV10's value), and agree on the sign."}, "landing_from_above": {"height_A": -0.0, "nearest_neighbours_A": {"B": [1.96, 1.96]}, "guest_hirshfeld_moment_muB": 1.19, "guest_bader_charge_e": 0.17, "largest_move_of_a_sheet_atom_A": 0.25, "cell_moment_muB": {"r²SCAN+rVV10": 1.0, "HSE06+rVV10": 1.0, "rev-vdW-DF2": 1.0, "RPBE": 1.0}, "highest_filled_and_lowest_empty_level_from_the_upper_vacuum_eV": {"r²SCAN+rVV10": [-3.48, -2.16], "HSE06+rVV10": [-4.37, -1.94]}}, "structures": {"about": "Cartesian positions in Å, from r²SCAN+rVV10, of the guest and of 24 of the sheet's atoms about its way.", "cell": [[14.996, 0.0, 0.0], [-7.498, 12.987, 0.0], [0.0, 0.0, 14.0]], "empty": ["B -1.00 2.13 0.00", "N -1.22 3.57 0.00", "B 2.49 -4.29 0.00", "B 1.34 -1.93 0.00", "N 2.48 -2.84 0.00", "B 2.34 -0.19 0.00", "N 3.70 -0.73 0.00", "B 1.00 2.13 0.00", "N 2.26 1.31 0.00", "B 0.00 4.34 0.00", "N 1.22 3.57 0.00", "B 3.76 -2.17 0.00", "B 4.96 -0.01 0.00", "B 3.61 2.09 0.00", "N 4.93 1.43 0.00", "N -3.70 -0.73 0.00", "B -3.76 -2.17 0.00", "N -2.48 -2.84 0.00", "B -2.34 -0.19 0.00", "B -3.61 2.09 0.00", "N -2.26 1.31 0.00", "B 0.00 -4.17 0.00", "B -1.34 -1.93 0.00", "N 0.00 -2.61 0.00"], "landing_from_above": ["Co 0.44 -0.25 0.00", "B -1.04 2.11 0.00", "N -1.20 3.56 0.00", "B 2.46 -4.29 0.00", "B 1.17 -2.08 0.00", "N 2.43 -2.84 0.00", "B 2.38 0.03 0.00", "N 3.67 -0.68 0.00", "B 1.14 2.16 0.00", "N 2.44 1.48 0.00", "B 0.01 4.34 0.00", "N 1.24 3.60 0.00", "B 3.69 -2.13 0.00", "B 4.95 0.01 0.00", "B 3.72 2.18 0.00", "N 4.98 1.46 0.00", "N -3.68 -0.74 0.00", "B -3.76 -2.18 0.00", "N -2.50 -2.87 0.00", "B -2.35 -0.15 0.00", "B -3.63 2.10 0.00", "N -2.31 1.33 0.00", "B -0.03 -4.31 0.00", "B -1.30 -2.07 0.00", "N -0.07 -2.85 0.00"]}, "run_times": ["relaxation with r²SCAN+rVV10 in our DFT code (2 atoms): 4 s on 8 vCPUs (AMD EPYC).", "starting structures, relaxed by the learned potential PET-MAD-S 1.6 (68 atoms): 52 s on 4 vCPUs (AMD EPYC).", "r²SCAN+rVV10 relaxations in our DFT code, with searches for lower electronic states, 23 runs (68 to 69 atoms): 28 to 393 s each on 16 vCPUs (AMD EPYC).", "a search for resting places and paths, by the learned potential PET-MAD-S 1.6 (69 atoms): 106 s on 8 vCPUs (AMD EPYC).", "single points in our DFT code, with searches for lower electronic states, by r²SCAN+rVV10, rev-vdW-DF2, RPBE, 3 runs (1 to 69 atoms): 40 to 174 s each on 16 vCPUs (AMD EPYC).", "HSE06+rVV10 single point in our DFT code, started from r²SCAN+rVV10's, with searches for lower electronic states, 3 runs (1 to 69 atoms): 19 to 36 s each on one H200.", "r²SCAN+rVV10 relaxation of the solid metal in our DFT code (2 atoms): 12 s on 8 vCPUs (AMD EPYC)."]}